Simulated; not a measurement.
{"step": "Pt(PF3)4* → Pt(PF3)3* + PF3*", "face": "PtSi(011)", "about": "Part of a network of reactions for the thermal atomic layer deposition of PtSi on itself. The slab was cut from the crystal at rev-vdW-DF2's lattice (a = 5.657, b = 3.626, c = 5.967 Å), and is 8.2 Å thick, with its lowest 50% of atoms held and Si outermost. In rev-vdW-DF2 it had the lowest surface energy of 37 endings of 9 low-index faces that aren't polar, each in its smallest cell, at chemical potentials midway between those of the film's equilibria with its two neighbouring solids. In rev-vdW-DF2's tests of this slab with Cl, CO and an adatom, a finer k-mesh than the energies' moved an energy of adsorption by up to 0.02 eV (1.4%), and more held layers by 0.11 eV (9.7%), where the percentages are of those energies' mean size.", "method": "Plane-wave PAW DFT in our DFT code. rev-vdW-DF2 made the structures and vibrations, from starts that learned potentials proposed, and r²SCAN+rVV10, optB88-vdW and RPBE are single points on those structures. optB88-vdW is close kin to rev-vdW-DF2, so their agreement shows little, and RPBE has no dispersion, so it binds large fragments too weakly. A star marks what is adsorbed. Each fragment is alone in its cell on a clean face, where a film that grows is crowded and rough. Energies are electronic, with no zero-point energy unless they say so. The slab is Pt48Si48, with its lowest 48 atoms held, in a cell of 1.58 nm² by 27.5 Å, with a dipole correction. Its k-mesh is 2×2 shifted for structures and 2×2 shifted for energies, which are extrapolated from a Gaussian smearing of 0.2 eV. Each energy had a search for lower electronic states. rev-vdW-DF2's also tested for a magnet, and the other methods have spin only where it found one. Wavenumbers are with the slab held still, so by the reduced mass the stretch of a bond to one of its atoms is too low, by up to about half where that atom is much the lighter. Reactants and products are each at their lowest found, and apart, from runs that aren't among those timed here. For a metal complex that any cycle doses, a whole silane, H2, O2, O3 and N2O, that is only among the forms in which it lands from the gas. Free molecules and solids were relaxed in rev-vdW-DF2 too, in cells and meshes of their own, and each method has one cutoff for them and the slab. Atoms count as bonded within 1.22 times the sum of their covalent radii plus 0.1 Å, and hollows of different stacking aren't told apart.", "search": "The learned potential PET-MAD began 18 scans and 40 guesses with the bonds half made, and refined the lowest, which it also tried at 24 other places. Another learned potential climbed from 32 copies of the lowest tops. DFT tried 4 of the lowest paths, and a lower one may exist. Moves between sites and conformers are taken to be faster than the step. One calculator jumped between all these structures, which is the likely cause of any warning on its trajectory's energy.", "known_errors": ["Against 15 barriers of small molecules on Ru, Rh, Ir and NiAl, derived from measurements (three are those of functionals that match molecular beams, one of them RPBE), the mean absolute error was 0.41 eV (46% of the mean size) in rev-vdW-DF2, 0.50 (55%) in r²SCAN+rVV10, 0.35 (39%) in optB88-vdW and 0.16 (18%) in RPBE. On average rev-vdW-DF2 put the 7 from the gas 0.56 eV (77%) too low, the 5 splittings on the surface 0.29 eV (31%) too low and the 3 recombinations 0.28 eV (22%) too high. In rev-vdW-DF2, 29 differences between them of over 0.2 eV (0.87 on average) were 58% off, and 86% had the right sign. So rev-vdW-DF2 missed our pass mark (0.2 eV and 25%, with differences under 50% off and 85% right in sign). RPBE met it. Trends between faces are barely tested. No measured case had a halogen, a precursor or a large ligand, or was on Mo or a silicide.", "In all 26 whole reactions that were checked against tabulated enthalpies (of metal halides, carbonyls and RuO₄), all four methods put the way from the gaseous precursor to the film too far uphill, by a mean 1.6 to 1.9 eV a molecule (47% to 57% of the mean size). Their spread doesn't show this error, and how it's shared among the steps is unknown.", "A random 162 steps were searched again on PET-MAD alone, about three times as hard and from another seed. In rev-vdW-DF2 its top was over 0.1 eV lower (about 14% of a typical barrier) in 24, and that much higher in 11. Only 10 of the lower ones were converged saddles that lead to the products, and those were at most 0.5 eV lower.", "As a test of the program alone, VASP made r²SCAN+rVV10 single points on the same structures for 1099 steps of smaller fragments without spin. Its barriers differed from our DFT code's by a mean 0.004 eV (0.6% of their mean size), and by at most 0.03."], "outcome": "The top is a saddle that was converged on DFT's forces, with a negative curvature along its mode. DFT relaxations from its two sides gave the structures before and after it. Those could stop at 0.05 eV/Å, so either may be a shelf and no true minimum. It's the highest point of a path of several stages, not all of which DFT followed. The reactants are still whole on both sides of this saddle, so it only changes how they're bound. A further search went on from there towards the products, and its top lies 0.38 eV lower in rev-vdW-DF2, though that is no converged saddle.", "top_above_the_reactants_eV": {"rev-vdW-DF2": 0.45, "r²SCAN+rVV10": 0.34, "optB88-vdW": 0.42, "RPBE": 1.14, "range": "0.80 eV, 136% of their mean size (0.11 eV without RPBE)"}, "top_above_the_free_molecule_eV": {"rev-vdW-DF2": -0.07, "r²SCAN+rVV10": -0.31, "optB88-vdW": -0.31, "RPBE": 1.4, "range": "1.71 eV, 327% of their mean size (0.24 eV without RPBE)", "signs": "differ, but only by RPBE's"}, "reaction_energy_eV": {"rev-vdW-DF2": -0.8, "r²SCAN+rVV10": -1.0, "optB88-vdW": -0.74, "RPBE": 0.1, "range": "1.10 eV, 167% of their mean size (0.26 eV without RPBE)", "signs": "differ, but only by RPBE's"}, "rates": {"about": "By transition-state theory, at kT/h over the highest in free energy of the top and the two sides, with no tunnelling, diffusion or count of equivalent paths. Where two fragments meet, a constant is per site, and is to be multiplied by both coverages. The adsorbate's atoms vibrate harmonically on a rigid slab, with imaginary modes and those under 50 cm⁻¹ raised to that, which understates the entropy of what is loosely bound.", "°C": [200, 300, 400], "forward": {"rev-vdW-DF2_zero_point_change_to_the_top_eV": -0.03, "rev-vdW-DF2_prefactor_over_the_top_at_300_°C_per_s": "1.6e+12", "log10_rate_constant_per_s": {"rev-vdW-DF2": [7.6, 8.5, 9.0], "r²SCAN+rVV10": [8.8, 9.4, 9.9], "optB88-vdW": [7.9, 8.7, 9.3], "RPBE": [0.3, 2.4, 3.9], "range": [8.5, 7.0, 6.0], "range_without_RPBE": [1.2, 0.9, 0.9]}}, "backward": {"rev-vdW-DF2_zero_point_change_to_the_top_eV": -0.02, "rev-vdW-DF2_prefactor_over_the_top_at_300_°C_per_s": "2.8e+12", "log10_rate_constant_per_s": {"rev-vdW-DF2": [-0.7, 1.6, 3.2], "r²SCAN+rVV10": [-1.7, 0.8, 2.6], "optB88-vdW": [0.2, 2.3, 3.9], "RPBE": [1.5, 3.5, 4.8], "range": [3.2, 2.7, 2.2], "range_without_RPBE": [1.9, 1.5, 1.3]}}, "from_the_gas": {"about": "Of an ideal gas that is trapped at every collision, and then either leaves or takes this step, on 15 sites a nm².", "collisions_per_site_and_s_at_10_Pa": [3500.0, 3100.0, 2900.0], "log10_chance_per_collision": {"rev-vdW-DF2": [-4.8, -4.7, -4.6], "r²SCAN+rVV10": [-2.1, -2.5, -2.8], "optB88-vdW": [-2.2, -2.6, -2.8], "RPBE": [-20.4, -17.6, -15.6], "range": [18.3, 15.1, 12.8], "range_without_RPBE": [2.7, 2.2, 1.8]}}}, "in_rev-vdW-DF2": {"apart": {"Pt(PF3)4*": "no bond to the slab", "Pt(PF3)3*": "Pt to 1 Pt and 1 Si", "PF3*": "P to 1 Pt"}, "along_the_path": {"before": {"eV_against_the_top_on_the_structures_mesh": -0.41, "parting_Pt1–P11_Å": 2.25, "bonded": "no bond to the slab"}, "top": {"eV_against_the_top_on_the_structures_mesh": 0.0, "parting_Pt1–P11_Å": 2.44, "bonded": "Pt to 1 Si"}, "after": {"eV_against_the_top_on_the_structures_mesh": -0.34, "parting_Pt1–P11_Å": 2.63, "bonded": "Pt to 1 Si; P to 1 Si"}}, "at_the_top": {"bonds_to_the_slab_Å": {"Pt1–Si(s)": [2.82]}, "own_bonds_Å": {"Pt1–P3": 2.26, "F2–P3": 1.58, "P3–F4": 1.57, "P3–F5": 1.57, "Pt1–P7": 2.27, "F6–P7": 1.57, "P7–F8": 1.58, "P7–F9": 1.57, "Pt1–P11": 2.44, "F10–P11": 1.58, "P11–F12": 1.61, "P11–F13": 1.58, "Pt1–P15": 2.37, "F14–P15": 1.57, "P15–F16": 1.57, "P15–F17": 1.57}, "bader_charge_e": -0.0, "bader_charges_e": {"Pt1": -0.34, "F2": -0.79, "P3": 2.5, "F4": -0.81, "F5": -0.81, "F6": -0.81, "P7": 2.49, "F8": -0.79, "F9": -0.81, "F10": -0.81, "P11": 2.37, "F12": -0.8, "F13": -0.8, "F14": -0.78, "P15": 2.53, "F16": -0.78, "F17": -0.78}, "work_function_eV": {"clean": 5.07, "with_it": 4.59}, "largest_move_of_a_slab_atom_Å": 0.09, "wavenumbers_cm-1": "57i 15 20 23 31 32 45 49 49 53 63 66 77 85 88 104 128 131 137 153 164 167 184 188 199 207 208 277 329 333 340 343 350 357 379 460 465 469 489 720 777 796 797 824 829 841 849 852 854 860 865", "structure_Å": "Pt1 0.00 0.00 2.87; F2 2.89 0.34 4.23; P3 2.23 0.31 2.79; F4 2.91 1.61 2.23; F5 3.16 -0.77 2.14; F6 -1.63 2.90 2.14; P7 -1.74 1.46 2.74; F8 -2.29 1.86 4.17; F9 -3.10 1.00 2.11; F10 -0.17 -3.56 2.04; P11 -0.75 -2.32 2.82; F12 -0.11 -2.79 4.22; F13 -2.21 -2.79 3.23; F14 -1.39 -0.51 5.96; P15 -0.07 -0.06 5.23; F16 0.13 1.34 5.90; F17 0.98 -0.88 6.07; Si(s) 0.15 0.25 0.06"}}, "notes": ["Pt(PF3)4* is taken as it lands from the gas, with no full bond from its Pt to the slab. A form with one may be much lower, and may be the one in which it lands on another face.", "In RPBE the reactant lies above the free molecule at this structure, so that method's rates here mean little."], "run_times": ["a search for a fragment's poses with the learned potential PET-MAD (113 atoms): 750 s on 16 vCPUs (AMD EPYC).", "a search for a step's saddles with the learned potential PET-MAD, 2 runs (113 atoms): 2,014 to 2,344 s each on 16 vCPUs (AMD EPYC).", "rev-vdW-DF2 search for a saddle and its ends in our DFT code, with the learned potential PET-MAD choosing the steps, 3 runs (113 atoms): 1,272 to 2,306 s each on 16 vCPUs (AMD EPYC).", "rev-vdW-DF2 relaxation of a slab in our DFT code (96 atoms): 43 s on 16 vCPUs (AMD EPYC).", "rev-vdW-DF2 single point on a slab in our DFT code, with a search for lower electronic states, 3 runs (96 to 113 atoms): 36 to 480 s each on 16 vCPUs (AMD EPYC, Intel Xeon).", "r²SCAN+rVV10 single point on a slab in our DFT code, with a search for lower electronic states, 2 runs (96 to 113 atoms): 139 to 266 s each on 16 vCPUs (AMD EPYC, Intel Xeon).", "optB88-vdW single point on a slab in our DFT code, with a search for lower electronic states, 2 runs (96 to 113 atoms): 39 to 46 s each on 16 vCPUs (AMD EPYC).", "RPBE single point on a slab in our DFT code, with a search for lower electronic states, 2 runs (96 to 113 atoms): 25 to 56 s each on 16 vCPUs (AMD EPYC, Intel Xeon).", "searches for saddles and their ends with a learned potential, and not DFT (113 atoms): 12 s on one shared H100.", "rev-vdW-DF2 force constants of an adsorbate by finite differences in our DFT code, 3 runs (113 atoms): 1,557 to 2,634 s each on 16 vCPUs (AMD EPYC, Intel Xeon)."]}